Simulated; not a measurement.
{"material": "amorphous SiO₂ on 4H-SiC", "family": "amorphous insulators on GaN and silicon carbide", "design": {"channel": "4H-SiC", "host": "Si", "guest": null, "share": 0.5, "nitrogen": 0}, "what": "one cell of amorphous SiO₂", "formula": "O78Si39", "method": "Quenched from the melt with the learned potential PET-MAD, which also gave the vibrations, and relaxed with its cell in r²SCAN (our DFT code). The gap with vibrations is from one snapshot, so its difference from the gap at rest is noisy. A gap is at Γ. It passes over one filled level for every 20 anions, and up to as many empty ones that are spread over fewer than ten atoms. The optical permittivity is from r²SCAN in VASP.", "check_against_measurements": {"summary": "Barriers for holes were compared with 18 photoemission values from three groups, mostly of simple oxides on GaN. A change of insulator within one group's values was 0.63 eV off, against 1.03 eV for predicting no change, but among the metal oxides alone it was hardly better than predicting no change. Barriers for electrons failed the same check (1.6 eV off, no better than no change), and oxynitrides, the interface's own dipole and the other properties are unchecked.", "properties": {"barrier for holes": {"bar": "missed, with an error in a change of 0.63 eV, where 0.5 was allowed and predicting no change gives 1.03", "least_change_taken_as_resolved": "0.65 eV"}}, "failed": {"barrier for electrons": "an error in a change of 1.63 eV, against a bar of 0.50 and 1.60 for predicting no change"}}, "caveats": ["The hybrid's gaps of these glasses can miss those of real films by about 2 eV either way. Silica's is 9.9 eV against a measured 8.9 (Afanas'ev and Stesmans, 2000), and MgO's barriers on GaN are 2.3 eV for holes and 0.1 for electrons, against a measured 1.2 and 2.8 (Supardan and colleagues, 2019)."], "caution": "Some of these results are doubtful; see the notes after them.", "quench_ps": 13.8, "partly_crystallised": false, "density_g_cm3": 2.279, "optical_permittivity_zz": 2.162, "gap_ev": {"r2scan": 5.944, "hse06": 7.072, "dielectric_dependent_pbe0": 10.077, "dielectric_dependent_pbe0_with_vibrations": 9.757}, "cations": {"Si": {"anions_around": 3.974, "median_bond_angstrom": 1.623}}, "largest_force_left_ev_angstrom": 0.036, "structure_from_learned_potential": {"lattice_angstrom": [[11.913, 0.0, 0.0], [0.0, 11.913, 0.0], [0.0, 0.0, 11.913]], "sites_fractional": [["O", 0.3305, 0.5335, 0.504], ["Si", 0.0716, 0.7051, 0.1625], ["O", 0.5002, 0.5418, 0.9661], ["O", 0.7789, 0.8356, 0.8875], ["Si", 0.0963, 0.9071, 0.9952], ["O", 0.0538, 0.7135, 0.2973], ["Si", 0.5194, 0.4133, 0.6021], ["O", 0.0015, 0.8848, 0.8991], ["O", 0.6607, 0.0259, 0.2706], ["Si", 0.9834, 0.813, 0.5982], ["O", 0.1989, 0.4952, 0.3463], ["O", 0.2993, 0.9117, 0.5079], ["O", 0.6909, 0.6556, 0.4778], ["O", 0.7089, 0.9937, 0.4887], ["O", 0.1948, 0.6558, 0.1328], ["O", 0.8061, 0.5188, 0.0141], ["O", 0.0532, 0.2228, 0.9239], ["O", 0.6437, 0.6211, 0.2574], ["Si", 0.6964, 0.3261, 0.3305], ["Si", 0.9716, 0.2733, 0.8311], ["O", 0.9759, 0.6186, 0.1182], ["O", 0.8669, 0.1848, 0.825], ["O", 0.6968, 0.8394, 0.647], ["O", 0.5144, 0.7701, 0.7671], ["O", 0.2405, 0.2762, 0.6002], ["Si", 0.7483, 0.3049, 0.5536], ["Si", 0.474, 0.672, 0.9975], ["O", 0.6504, 0.3836, 0.6002], ["Si", 0.5385, 0.2439, 0.1472], ["Si", 0.7951, 0.4304, 0.9137], ["O", 0.948, 0.5334, 0.3902], ["Si", 0.2667, 0.5812, 0.6143], ["O", 0.187, 0.3367, 0.2023], ["Si", 0.6044, 0.0042, 0.1478], ["Si", 0.7059, 0.8123, 0.003], ["O", 0.4522, 0.3919, 0.7163], ["O", 0.5611, 0.3636, 0.0847], ["Si", 0.3826, 0.7337, 0.7786], ["O", 0.3637, 0.1253, 0.4961], ["Si", 0.1674, 0.3645, 0.3322], ["O", 0.3436, 0.4192, 0.066], ["O", 0.9187, 0.3907, 0.8787], ["O", 0.4523, 0.3152, 0.9146], ["Si", 0.5107, 0.0646, 0.7832], ["O", 0.7039, 0.2471, 0.4398], ["Si", 0.6308, 0.9555, 0.3835], ["O", 0.618, 0.4344, 0.3574], ["Si", 0.2346, 0.8323, 0.599], ["O", 0.4191, 0.49, 0.286], ["Si", 0.4654, 0.4168, 0.0032], ["Si", 0.3142, 0.9945, 0.9398], ["O", 0.2627, 0.2886, 0.3913], ["O", 0.5126, 0.7738, 0.5591], ["O", 0.5024, 0.9695, 0.4251], ["O", 0.8934, 0.8978, 0.5426], ["Si", 0.3974, 0.2968, 0.7941], ["Si", 0.1805, 0.35, 0.6968], ["O", 0.2169, 0.6997, 0.5684], ["O", 0.4382, 0.9947, 0.8797], ["O", 0.4471, 0.3339, 0.5135], ["O", 0.5238, 0.9748, 0.6797], ["O", 0.0523, 0.3077, 0.7246], ["Si", 0.8735, 0.636, 0.0326], ["O", 0.2378, 0.0905, 0.879], ["O", 0.4209, 0.6756, 0.1229], ["O", 0.3336, 0.0261, 0.0719], ["O", 0.6332, 0.2498, 0.2423], ["O", 0.9873, 0.7093, 0.5104], ["O", 0.3086, 0.6779, 0.3187], ["O", 0.6835, 0.9315, 0.0645], ["Si", 0.3216, 0.5519, 0.3677], ["Si", 0.3327, 0.2573, 0.5019], ["Si", 0.7754, 0.9382, 0.5936], ["O", 0.8053, 0.0136, 0.7019], ["O", 0.6876, 0.3912, 0.8576], ["O", 0.4344, 0.1726, 0.7494], ["O", 0.9315, 0.7789, 0.72], ["O", 0.4933, 0.9306, 0.1764], ["O", 0.4053, 0.2441, 0.1808], ["Si", 0.3607, 0.9585, 0.1864], ["Si", 0.5459, 0.5394, 0.3128], ["Si", 0.3064, 0.711, 0.1876], ["Si", 0.9078, 0.7976, 0.8522], ["O", 0.5312, 0.5498, 0.5996], ["O", 0.105, 0.8738, 0.613], ["O", 0.0615, 0.8258, 0.0992], ["O", 0.865, 0.3696, 0.5193], ["O", 0.3764, 0.7178, 0.9133], ["O", 0.653, 0.8265, 0.347], ["O", 0.2349, 0.2232, 0.0402], ["O", 0.5691, 0.1231, 0.0896], ["O", 0.8244, 0.368, 0.3031], ["O", 0.1816, 0.4832, 0.6597], ["O", 0.092, 0.0389, 0.0336], ["Si", 0.9202, 0.402, 0.3968], ["Si", 0.294, 0.3066, 0.1258], ["Si", 0.1516, 0.146, 0.9708], ["Si", 0.5628, 0.8446, 0.665], ["O", 0.3286, 0.0172, 0.3052], ["O", 0.2903, 0.8442, 0.1826], ["O", 0.6396, 0.1096, 0.811], ["O", 0.8416, 0.7137, 0.3314], ["O", 0.3463, 0.6163, 0.7197], ["O", 0.7875, 0.7314, 0.0777], ["O", 0.0397, 0.3391, 0.3735], ["Si", 0.7637, 0.1317, 0.7527], ["Si", 0.3717, 0.0043, 0.4353], ["O", 0.5878, 0.746, 0.9886], ["O", 0.923, 0.6749, 0.9114], ["Si", 0.7089, 0.7041, 0.3491], ["O", 0.4957, 0.6284, 0.4041], ["Si", 0.9589, 0.6676, 0.3841], ["Si", 0.5606, 0.6529, 0.5197], ["O", 0.2633, 0.3251, 0.8032], ["O", 0.7623, 0.2108, 0.6452], ["O", 0.2246, 0.888, 0.9457], ["O", 0.3052, 0.831, 0.7183]]}, "structure_after_r2scan": {"lattice_angstrom": [[11.619, -0.443, 0.304], [-0.443, 11.904, 0.044], [0.304, 0.044, 12.371]], "sites_fractional": [["O", 0.3194, 0.5383, 0.4913], ["Si", 0.0624, 0.7001, 0.1585], ["O", 0.5018, 0.5378, 0.9696], ["O", 0.7859, 0.8364, 0.8826], ["Si", 0.0938, 0.8978, 0.9915], ["O", 0.0592, 0.7143, 0.2892], ["Si", 0.5216, 0.4262, 0.6113], ["O", 0.0145, 0.8734, 0.8886], ["O", 0.6821, 0.03, 0.2572], ["Si", 0.9822, 0.8111, 0.5958], ["O", 0.2016, 0.4895, 0.3304], ["O", 0.3111, 0.9099, 0.5104], ["O", 0.6911, 0.675, 0.4774], ["O", 0.7317, 0.9995, 0.466], ["O", 0.186, 0.651, 0.1288], ["O", 0.7924, 0.5114, 0.0132], ["O", 0.0503, 0.2089, 0.9259], ["O", 0.6564, 0.6255, 0.2642], ["Si", 0.6851, 0.3262, 0.3459], ["Si", 0.9706, 0.2654, 0.8435], ["O", 0.9563, 0.6166, 0.1181], ["O", 0.8618, 0.1776, 0.8237], ["O", 0.6923, 0.8642, 0.6384], ["O", 0.5105, 0.7753, 0.7569], ["O", 0.2363, 0.253, 0.6132], ["Si", 0.7398, 0.3185, 0.5606], ["Si", 0.4668, 0.6669, 0.9857], ["O", 0.6573, 0.415, 0.5938], ["Si", 0.5437, 0.2417, 0.1518], ["Si", 0.7918, 0.4175, 0.9216], ["O", 0.9458, 0.5376, 0.3854], ["Si", 0.2627, 0.5779, 0.6054], ["O", 0.1909, 0.3003, 0.227], ["Si", 0.6192, 0.0076, 0.1434], ["Si", 0.7058, 0.8148, 0.995], ["O", 0.4725, 0.3977, 0.7315], ["O", 0.5675, 0.3595, 0.0839], ["Si", 0.3756, 0.7274, 0.7728], ["O", 0.3672, 0.1299, 0.4852], ["Si", 0.1693, 0.3565, 0.3419], ["O", 0.3479, 0.4079, 0.0854], ["O", 0.9195, 0.3764, 0.9009], ["O", 0.4435, 0.3133, 0.9235], ["Si", 0.5067, 0.0644, 0.7798], ["O", 0.6837, 0.254, 0.4576], ["Si", 0.6453, 0.9639, 0.3708], ["O", 0.618, 0.4392, 0.3683], ["Si", 0.238, 0.8284, 0.6008], ["O", 0.4262, 0.4918, 0.2864], ["Si", 0.4686, 0.4105, 0.0116], ["Si", 0.3185, 0.9973, 0.951], ["O", 0.2608, 0.3018, 0.4152], ["O", 0.507, 0.7829, 0.5546], ["O", 0.516, 0.9847, 0.4169], ["O", 0.9022, 0.8993, 0.5434], ["Si", 0.4041, 0.2985, 0.8024], ["Si", 0.1844, 0.3391, 0.7004], ["O", 0.2123, 0.6958, 0.5698], ["O", 0.4396, 0.9934, 0.881], ["O", 0.4433, 0.3425, 0.5337], ["O", 0.5084, 0.9816, 0.6739], ["O", 0.0508, 0.3025, 0.7368], ["Si", 0.8618, 0.6334, 0.0294], ["O", 0.2468, 0.0926, 0.8939], ["O", 0.413, 0.678, 0.1074], ["O", 0.34, 0.0267, 0.0777], ["O", 0.6167, 0.2545, 0.2586], ["O", 0.987, 0.7131, 0.5047], ["O", 0.3155, 0.6772, 0.3057], ["O", 0.6913, 0.9331, 0.0579], ["Si", 0.3237, 0.5543, 0.3595], ["Si", 0.3307, 0.2557, 0.5121], ["Si", 0.7842, 0.9544, 0.5756], ["O", 0.815, 0.0478, 0.664], ["O", 0.687, 0.373, 0.8628], ["O", 0.4408, 0.1768, 0.7563], ["O", 0.9272, 0.7714, 0.7158], ["O", 0.4989, 0.9353, 0.1768], ["O", 0.4045, 0.2261, 0.1792], ["Si", 0.3634, 0.9581, 0.1882], ["Si", 0.553, 0.5413, 0.321], ["Si", 0.3014, 0.7089, 0.1803], ["Si", 0.9109, 0.7896, 0.8454], ["O", 0.5204, 0.5618, 0.5988], ["O", 0.1094, 0.8719, 0.6131], ["O", 0.0514, 0.8165, 0.0924], ["O", 0.8664, 0.3736, 0.5207], ["O", 0.3697, 0.6972, 0.9012], ["O", 0.6565, 0.8334, 0.3387], ["O", 0.2213, 0.2199, 0.0509], ["O", 0.591, 0.1297, 0.094], ["O", 0.8208, 0.3621, 0.3141], ["O", 0.1842, 0.467, 0.6516], ["O", 0.0822, 0.0265, 0.0319], ["Si", 0.9189, 0.4039, 0.3988], ["Si", 0.293, 0.289, 0.1376], ["Si", 0.147, 0.1399, 0.9757], ["Si", 0.5544, 0.8568, 0.6567], ["O", 0.3337, 0.0092, 0.3078], ["O", 0.2864, 0.8417, 0.1802], ["O", 0.6415, 0.0937, 0.8058], ["O", 0.8515, 0.7277, 0.334], ["O", 0.3389, 0.6133, 0.7086], ["O", 0.776, 0.7291, 0.0666], ["O", 0.0346, 0.3378, 0.3805], ["Si", 0.7621, 0.1397, 0.7431], ["Si", 0.38, 0.0072, 0.4312], ["O", 0.5813, 0.7531, 0.9719], ["O", 0.9173, 0.6693, 0.9089], ["Si", 0.7146, 0.7165, 0.35], ["O", 0.4978, 0.6314, 0.4054], ["Si", 0.9619, 0.673, 0.3826], ["Si", 0.5556, 0.6643, 0.5178], ["O", 0.2677, 0.3242, 0.8009], ["O", 0.7406, 0.2409, 0.6641], ["O", 0.2291, 0.8846, 0.9528], ["O", 0.3002, 0.8236, 0.7179]]}, "notes_on_the_results": {"known_limit": "Against 12 measured cases on GaN and SiC, ten of this method's conduction edges were within about 0.8 eV, as often high as low. MgO's was about 3 eV too low, and that of an oxide of Al and Ti 1.5 eV too high. So a change in the barrier for electrons between insulators was no better than predicting none. "}, "run_times": ["r²SCAN and HSE06 on the channel's crystal in our DFT code (8 atoms): 8 s on 16 vCPUs (Intel Xeon).", "melt, quench and vibrations of the glass with PET-MAD, 6 runs (117 atoms): 2,438 to 2,602 s each on 4 vCPUs (AMD EPYC).", "r²SCAN relaxation of the glass in our DFT code, 6 runs (117 atoms): 114 to 294 s each on 16 vCPUs (AMD EPYC, Intel Xeon).", "levels of the glass in our DFT code, once with HSE06 and twice with dielectric-dependent PBE0, 6 runs (117 atoms): 205 to 374 s each on 16 vCPUs (AMD EPYC, Intel Xeon).", "melt and quench of the insulator on the channel with PET-MAD, 10 runs (288 atoms): 740 to 2,058 s each on 16 vCPUs (AMD EPYC, Intel Xeon).", "r²SCAN relaxation of the stack in our DFT code, 10 runs (384 atoms): 130 to 495 s each on 16 vCPUs (AMD EPYC, Intel Xeon)."]}